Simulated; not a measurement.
{"fragment": "CHCHC", "formula": "C3H2", "face": "Ir(111)", "about": "Part of a network of reactions for the thermal atomic layer deposition of Ir on itself. The slab was cut from the crystal at rev-vdW-DF2's lattice (a = 3.859 Å), and is 11.1 Å thick, with its lowest 67% of atoms held. In rev-vdW-DF2's tests of this slab with Cl, CO and an adatom, a finer k-mesh than the energies' moved an energy of adsorption by up to 0.02 eV (1.0%), a wider cell (where the site was the same) by 0.05 eV (2.3%), and more held layers by 0.06 eV (2.9%), where the percentages are of those energies' mean size.", "method": "Plane-wave PAW DFT. rev-vdW-DF2 made the structures and vibrations, from starts that learned potentials proposed, and r²SCAN+rVV10, optB88-vdW and RPBE are single points on those structures. optB88-vdW is close kin to rev-vdW-DF2, so their agreement shows little, and RPBE has no dispersion, so it binds large fragments too weakly. A star marks what is adsorbed. Each fragment is alone in its cell on a clean face, where a film that grows is crowded and rough. Energies are electronic, with no zero-point energy unless they say so. The slab is Ir96, with its lowest 64 atoms held, in a cell of 1.03 nm² by 27.5 Å, with a dipole correction. Its k-mesh is 2×2 shifted for structures and 3×3 shifted for energies, which are extrapolated from a Gaussian smearing of 0.2 eV. Each energy had a search for lower electronic states. rev-vdW-DF2's also tested for a magnet, and the other methods have spin only where it found one. Free molecules and solids were relaxed in rev-vdW-DF2 too, in cells and meshes of their own, and each method has one cutoff for them and the slab. Atoms count as bonded within 1.22 times the sum of their covalent radii plus 0.1 Å, and hollows of different stacking aren't told apart. Wavenumbers are with the slab held still, so by the reduced mass the stretch of a bond to one of its atoms is too low, by up to about half where that atom is much the lighter.", "search": "The learned potential PET-MAD relaxed 48 starts, which were made by docking it at random sites. It then tried 32 changes to the lowest. Another learned potential relaxed 96 more starts. DFT relaxed 2 of the proposed structures.", "known_errors": ["Against 9 binding energies of H, O and small molecules on Ru, Rh and Ir, derived from measurements, the mean absolute error was 0.33 eV (29% of the mean size) in rev-vdW-DF2, 0.49 (43%) in r²SCAN+rVV10, 0.33 (29%) in optB88-vdW and 0.29 (25%) in RPBE. In rev-vdW-DF2, all of them were too strong. RPBE's error is mostly that of NH₃ and two alkanes, which it binds too weakly or not at all. In rev-vdW-DF2, 7 differences between them of over 0.2 eV (0.61 on average) were 25% off, and 100% had the right sign. So rev-vdW-DF2 missed our pass mark (0.2 eV and 25%, with differences under 50% off and 85% right in sign). Trends between faces are barely tested. No measured case had a halogen, a precursor or a large ligand, or was on Mo or a compound.", "A random 75 early fragments were searched again, about three times as hard and from another seed. In rev-vdW-DF2 that found a state over 0.1 eV lower (3% of a mean formation energy) in 6 of them, by at most 0.8 eV. The larger ones among them had had about 50 to 65 starts on PET-MAD, where later ones have 112."], "first_starts_that_became_something_else_on_PET-MAD": {"cyclo[CCHCH]*": 1}, "formation_energy_eV": {"reaction": "3 CH4(g) → CHCHC* + 5 H2(g)", "rev-vdW-DF2": 2.91, "r²SCAN+rVV10": 3.1, "optB88-vdW": 3.06, "RPBE": 4.02, "range": "1.11 eV, 34% of their mean size (0.19 eV without RPBE)", "signs": "agree"}, "in_rev-vdW-DF2": {"bonded": "C to 3 Ir; C to 1 Ir; C to 2 Ir", "bonds_to_the_slab_Å": {"C1–Ir(s)": [1.98, 2.0, 2.14], "C2–Ir(s)": [2.22], "C4–Ir(s)": [2.03, 2.29]}, "own_bonds_Å": {"C1–C2": 1.44, "C2–H3": 1.09, "C2–C4": 1.44, "C4–H5": 1.1}, "bader_charge_e": -0.48, "bader_charges_e": {"C1": -0.38, "C2": -0.05, "H3": 0.08, "C4": -0.21, "H5": 0.07}, "work_function_eV": {"clean": 5.75, "with_it": 5.18}, "d_band_centre_of_the_bonded_atoms_when_clean_eV": -2.13, "largest_move_of_a_slab_atom_Å": 0.16, "wavenumbers_cm-1": "219 264 370 437 496 535 682 797 888 1049 1138 1194 1302 2990 3046", "structure_Å": "C1 0.00 0.00 1.24; C2 1.09 -0.26 2.15; H3 1.00 -0.93 3.00; C4 2.36 0.30 1.77; H5 3.20 0.02 2.43; Ir(s) 0.01 1.55 0.02; Ir(s) 1.50 -1.01 0.10; Ir(s) -1.35 -0.94 0.12; Ir(s) 2.77 1.45 0.15"}, "run_times": ["a search for a fragment's poses with the learned potential PET-MAD (101 atoms): 145 s on 16 vCPUs (AMD EPYC).", "relaxations with a learned potential, and not DFT (101 atoms): 11 s on one shared H100.", "rev-vdW-DF2 relaxation of a slab, 3 runs (96 to 101 atoms): 58 to 107 s each on 16 vCPUs (AMD EPYC).", "rev-vdW-DF2 single point on a slab, with a search for lower electronic states, 3 runs (96 to 101 atoms): 30 to 584 s each on 16 vCPUs (AMD EPYC).", "r²SCAN+rVV10 single point on a slab, with a search for lower electronic states, 2 runs (96 to 101 atoms): 206 to 255 s each on 16 vCPUs (AMD EPYC).", "optB88-vdW single point on a slab, with a search for lower electronic states, 2 runs (96 to 101 atoms): 52 to 65 s each on 16 vCPUs (AMD EPYC).", "RPBE single point on a slab, with a search for lower electronic states, 2 runs (96 to 101 atoms): 39 to 59 s each on 16 vCPUs (AMD EPYC).", "rev-vdW-DF2 force constants of an adsorbate by finite differences in the DFT code (101 atoms): 624 s on 16 vCPUs (AMD EPYC)."]}